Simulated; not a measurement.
{"formula": "Y3Fe5O12", "space_group": "Ia-3d", "property": "relaxed structure and ground state", "method": {"name": "PBEsol", "program": "VASP 6.6.1", "in_general": "The crystal is relaxed with density functional theory in VASP, a plane-wave PAW code, using PBEsol, a GGA functional, with spin. DFT starts from a learned potential's guess (PET-MAD or PET-OMat) where that lies near the starting structure, and from the starting structure too where the guess goes far. A few collinear magnetic orders are tried wherever a moment survives, and the relaxation keeps the starting symmetry unless such an order lowers it. All this is at 0 K, for perfectly ordered crystals, without zero-point energy, spin–orbit coupling, a Hubbard U or long-range dispersion forces. VASP gives the energies, forces and stresses, and our own optimiser moves the atoms and the cell, with the stress corrected for the finite cutoff."}, "values": {"volume_Å3_per_atom": 11.47, "density_g_per_cm3": 5.34, "formation_energy_eV_per_atom": -2.217, "band_gap_eV": 0.45, "least_direct_gap_eV": 0.53, "magnetic_order": "ferrimagnetic", "net_spin_moment_μB_per_formula_unit": 5.0, "largest_atomic_spin_moment_μB": 3.43}, "structure": {"cell": {"a": 12.244}, "sites": [["Y", "24c", 0.125, 0, 0.25], ["Fe", "16a", 0, 0, 0], ["Fe", "24d", 0.375, 0, 0.25], ["O", "96h", 0.0275, 0.0569, 0.65]], "relaxed_in": "PBEsol", "starting_structure": "a measured one from the Crystallography Open Database", "before_relaxation": {"space_group": "Ia-3d", "cell": {"a": 12.375}, "sites": [["Y", "24c", 0.125, 0, 0.25], ["Fe", "16a", 0, 0, 0], ["Fe", "24d", 0.375, 0, 0.25], ["O", "96h", 0.0269, 0.057, 0.6501]]}}, "measured": ["Measured at an unlisted temperature: a = 12.375 Å (Nakatsuka et al., Acta Crystallographica B, 1995; COD 2101364). The relaxed volume is 3.1% smaller. In the measured cell, the relaxed fractional coordinates put every atom within 0.01 Å of its measured place."], "notes_on_the_results": {"notes": ["Relaxed Y₃Fe₅O₁₂: space group Ia-3d, 80 atoms in the primitive cell, 11.47 Å³ per atom, 5.34 g/cm³", "Neighbours: Y has 8 O (4 at 2.34 and 4 at 2.41 Å). Fe1 has 6 O at 1.99 Å [FeO₆ octahedron, angles 84 to 96°]. Fe2 has 4 O at 1.85 Å [FeO₄ tetrahedron, angles 99 to 115°]. O has 2 Fe at 1.85 and 1.99 Å (126° apart) and 2 Y at 2.34 and 2.41 Å. The shortest Y–Fe distance is 3.06 Å, Fe–Fe 3.42 Å and Y–Y 3.75 Å.", "Formation energy: −2.217 eV per atom, from hcp Y (space group P6_3/mmc), hcp Fe (space group P6_3/mmc, antiferromagnetic in PBEsol, unlike the real metal; PBEsol puts this form 36 meV per atom lower than bcc Fe) and O₂ molecules.", "Magnetism: undecided, since a doubled cell would be over our limit of 80 atoms, and so no order that alternates from cell to cell was tried. The results here are for the lowest order that was found without doubling the cell, which is ferrimagnetic, with a net moment of 5.00 μB per formula unit (μ₀M = 0.254 T). Spins are opposed in all of the Fe1–Fe2 pairs at 3.42 Å and in none of the Fe2–Fe2 pairs at 3.75 Å. The moments within atomic spheres, whose radii are about 0.4 of each atom's shortest bond and so grow with it, are Fe1 −3.43, Fe2 3.23, O 0.09 μB.", "This is the lowest state found from 19 collinear starts. On one structure close to the final one, rougher runs with fewer k-points give the states these energies in meV per Fe, by the share of Fe1–Fe2 pairs that are opposed: this order (all at 3.42 Å), −320; half at 3.42 Å, −119; parallel (1.5 to 3.2 μB on Fe), 0. With each relaxed and with the full k-points, this state lies 230 meV per Fe below parallel spins. In the list, the state at 0 is a metal.", "Band gap (PBEsol): 0.45 eV, from the top of the valence bands at Γ in the majority spin to the bottom of the conduction bands at Γ in the other. The least direct gap within one spin is 0.53 eV, at Γ."]}, "run_times": {"this_calculation": ["The learned potential PET-OMat, first guess at the structure, which DFT may not use (80 atoms): 10 s on 4 vCPUs (Intel Xeon).", "VASP, PBEsol single point, 23 runs (80 atoms): from 10 min (3×3×3 k-mesh, light settings) to 5.0 h (3×3×3 k-mesh, spin-polarised, light settings) on 32 vCPUs, summing to 29 h.", "The learned potential PET-OMat, finite-difference Hessian to precondition DFT's relaxation, 4 runs (80 atoms): 10 to 12 s each on 4 vCPUs, summing to 45 s.", "VASP, PBEsol relaxation, 4 runs (80 atoms, 3×3×3 k-mesh, spin-polarised): from 2.7 h (5 steps) to 5.7 h (9 steps) on 32 vCPUs (AMD EPYC), summing to 16 h.", "VASP, PBEsol single point with band energies (80 atoms, 3×3×3 k-mesh, bands at 24 k-points, spin-polarised): 3.6 h on 32 vCPUs (AMD EPYC).", "Together these used 1560 vCPU-hours."]}}